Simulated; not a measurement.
{"formula": "CsMo3I3Cl4", "space_group": "P-31c", "property": "band gap under pressure", "method": {"name": "r²SCAN+U+rVV10 (U = 2.7 eV on Mo), from cells of slightly less and more volume with the shape and atoms relaxed, at 0 K", "program": "dft", "known_error": "In our tests of r²SCAN on nine mostly stiff crystals without moments, the gap's dE/d ln V was on average 1.0 eV from the measured one and its dE/dP 7 meV per GPa, though a soft crystal's error per GPa can be many times that."}, "notes": ["The slopes leave out spin–orbit coupling, which can change them.", "The remaining notes are on the crystal's structure and ground state.", "A U works against bonds between atoms of Mo or W, and favours moments in their place. There are such bonds in this crystal, whose energy above the hull may therefore be much too high, unless the competing phases have them too.", "In our tests on five chlorides and bromides, the gap in r²SCAN with a U was up to 1.5 eV too narrow.", "With spin–orbit coupling a gap in r²SCAN+U+rVV10 is usually too narrow, so it needn't be nearer the real one than the gap without."], "caution": "Some of these results are doubtful; see the notes after them.", "values": {"gap_slope_with_pressure_meV_per_GPa": -5.5, "gap_slope_with_log_volume_eV": 0.07, "least_direct_gap_slope_with_log_volume_eV": 0.07, "hydrostatic_bulk_modulus_GPa": 12.2}, "structure": {"cell": {"a": 10.381, "c": 15.657}, "sites": [["Cs", "2b", 0, 0, 0], ["Cs", "2c", "1/3", "2/3", 0.25], ["Mo", "12i", 0.1876, 0.5226, 0.6823], ["I", "12i", 0.0495, 0.3582, 0.0856], ["Cl", "4f", "1/3", "2/3", 0.5562], ["Cl", "12i", 0.0583, 0.3865, 0.816]], "relaxed_in": "r²SCAN+U+rVV10 (U = 2.7 eV on Mo)", "starting_structure": "a calculated one from the Materials Cloud three-dimensional crystals database, as copied in the data set Massive Atomic Diversity"}, "ground_state": {"method": "r²SCAN+U+rVV10", "program": "dft", "energy_above_hull_meV_per_atom": 280, "band_gap_eV": 2.67, "band_gap_with_spin_orbit_eV": 2.47, "magnetic_order": "none"}, "notes_on_the_results": {"notes": ["With 2% less and more volume (steps of 0.02 in ln V), and the shape and atoms relaxed, the pressure changes by +0.26 and −0.22 GPa, which is a bulk modulus of 12.2 GPa. Each 1% of volume changes a by 0.30% and c by 0.39%.", "The r²SCAN+U+rVV10 gap changes by −1 meV when squeezed and by +1 meV when stretched, so dE/d ln V is 0.07 eV and dE/dP is −5.5 meV per GPa.", "The gap stays direct, so the least direct gap has nearly the same slope.", "A slope of under 1 eV in the volume is within the method's error, so even its sign is unsure.", "The remaining notes are on the crystal's structure and ground state.", "The lowest calculated mixture of competing phases rests on the fitted energy of Mo, with which that metal's compounds are usually off by 0.1 eV for each of its atoms, and seldom by over 0.3. Alloys and other metal-rich compounds of Mo are left out in r²SCAN+U+rVV10, and one of them might lower the mixture.", "The ground state's band edges weren't searched for again with spin–orbit coupling, so its gap with that may be too wide."]}, "run_times": {"this_property": ["r²SCAN+U+rVV10 relaxation in a fixed cell, 5 runs (44 atoms, 48 k-points): from 27 s (1 step) to 85 s (5 steps) on 16 vCPUs (Intel Xeon), summing to 5.0 min.", "r²SCAN+U+rVV10 single point with band energies, 3 runs (44 atoms, 48 k-points, bands at 12 k-points): 42 to 62 s each on 16 vCPUs (Intel Xeon), summing to 2.5 min.", "Together these used 2.0 vCPU-hours."]}}